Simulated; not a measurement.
{"formula": "Ti8C2N3", "space_group": "C2/m", "property": "orbital make-up of the electronic states", "method": {"name": "r²SCAN, with Löwdin's projections of the states", "program": "our DFT code", "known_error": "In our tests on 61 crystals, our DFT code and VASP agreed within 0.05 eV on a centre and 1 point on a share nine times in ten, but another choice of orbitals often changes a share by 10 to 60% of itself, and typically moves a centre by 0.1 eV, or by 0.3 for an early metal's d and 0.7 for a metal's p."}, "notes": ["Our DFT code projects the states on free atoms' orbitals, made orthogonal by Löwdin's method, and our own script averages over energy, so counts and shares are approximate.", "A shell's centre is the mean energy of the middle 80% of its filled states, over all its element's atoms, and its marks are the means around their 10% and 90% points. Its count includes its share of the bonds, so a formally empty shell has one too.", "What a shell has below the lowest energy that is counted, as in the 2s bands of N, O and F, is left out, so its count can be short.", "Energies are from the Fermi level, and states are counted down to −12 eV. A shell may have gaps between its marks, so its centre is a mean and needn't be a level. Weight in a distant band can pull a mark far out, and the centre too.", "Densities of states are of both spins, and are converged to about 5%, except beside narrow peaks and in dips. Those at the Fermi level are averaged over about 0.1 eV, so beside a steep edge they take in its tail.", "The rest of the states lies in shells that aren't named, such as most elements' outer s, or in no orbital, as between the atoms. Most metals' empty p shells aren't projected on, so their neighbours' counts and shares take in part of that weight."], "structure": {"cell": {"a": 10.48, "b": 6.043, "c": 5.175, "beta": 109.97}, "sites": [["Ti", "4i", 0.1184, 0, 0.7433], ["Ti", "4i", 0.3772, 0, 0.2716], ["Ti", "8j", 0.1244, 0.2408, 0.2608], ["C", "4i", 0.252, 0, 0.5119], ["N", "2a", 0, 0, 0], ["N", "4h", 0, 0.2501, 0.5]], "relaxed_in": "r²SCAN", "starting_structure": "a calculated one from the Alexandria database"}, "values": {"filled_shells": {"Ti 3d": {"electrons_per_atom": 2.7, "centre_eV": -2.59, "lower_mark_eV": -6.2, "upper_mark_eV": -0.4}, "C 2p": {"electrons_per_atom": 3.4, "centre_eV": -3.73, "lower_mark_eV": -5.4, "upper_mark_eV": -2.6}, "N 2p": {"electrons_per_atom": 4.1, "centre_eV": -5.48, "lower_mark_eV": -6.5, "upper_mark_eV": -4.0}}, "states_at_the_fermi_level_per_eV_per_atom": 0.51, "mean_states_per_eV_per_atom_in_ranges_from_the_fermi_level": {"−1.5 to 0 eV": 0.51, "−0.3 to 0 eV": 0.46, "0 to 0.3 eV": 0.53, "0 to 1.5 eV": 0.61}, "shares_at_the_fermi_level_percent": {"Ti 3d": 92, "N 2p": 2, "C 2p": 1, "the rest": 5}, "states_at_the_fermi_level_per_eV_per_atom_of_its_element": {"Ti 3d": 0.76, "C 2p": 0.047, "N 2p": 0.047}}, "ground_state": {"method": "r²SCAN", "program": "our DFT code", "energy_above_hull_meV_per_atom": 30, "magnetic_order": "none"}, "notes_on_the_results": {"notes": ["Within 1.5 eV of the Fermi level the density of states, per eV and atom and averaged over about 0.1 eV, is highest (0.81) at −1.45 eV. It stays above half of that from −1.98 to −0.68 eV. Within 1.5 eV of the Fermi level it is lowest (0.37) at −0.60 eV."]}, "run_times": {"this_property": ["Our DFT code, r²SCAN single point with density of states (13 atoms, 7×7×7 k-mesh, 2,366-point k-mesh for the density of states): 32 s on 16 vCPUs (AMD EPYC)."]}}